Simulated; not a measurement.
{"formula": "Nb6RuZn", "space_group": "I4/mmm", "property": "orbital make-up of the electronic states", "method": {"name": "r²SCAN, with Löwdin's projections of the states", "program": "our DFT code", "known_error": "In our tests on 61 crystals, our DFT code and VASP agreed within 0.05 eV on a centre and 1 point on a share nine times in ten, but another choice of orbitals often changes a share by 10 to 60% of itself, and typically moves a centre by 0.1 eV, or by 0.3 for an early metal's d and 0.7 for a metal's p."}, "notes": ["Our DFT code projects the states on free atoms' orbitals, made orthogonal by Löwdin's method, and our own script averages over energy, so counts and shares are approximate.", "A shell's centre is the mean energy of the middle 80% of its filled states, over all its element's atoms, and its marks are the means around their 10% and 90% points. Its count includes its share of the bonds, so a formally empty shell has one too.", "In our tests against measurement (in arXiv:1505.05245 and arXiv:2007.11150), r²SCAN put the d states of Zn and Cd 1.6 to 3.2 eV too high.", "Energies are from the Fermi level, and states are counted down to −12 eV, or −17 for Nb 4d and Zn 3d. A shell may have gaps between its marks, so its centre is a mean and needn't be a level. Weight in a distant band can pull a mark far out, and the centre too.", "Densities of states are of both spins, and are converged to about 5%, except beside narrow peaks and in dips. Those at the Fermi level are averaged over about 0.1 eV, so beside a steep edge they take in its tail.", "The rest of the states lies in shells that aren't named, such as most elements' outer s, or in no orbital, as between the atoms. Most metals' empty p shells aren't projected on, so their neighbours' counts and shares take in part of that weight."], "values": {"filled_shells": {"Nb 4d": {"electrons_per_atom": 4.3, "centre_eV": -1.95, "lower_mark_eV": -3.8, "upper_mark_eV": -0.4}, "Ru 4d": {"electrons_per_atom": 7.3, "centre_eV": -2.66, "lower_mark_eV": -3.8, "upper_mark_eV": -0.9}, "Zn 3d": {"electrons_per_atom": 9.9, "centre_eV": -7.31, "lower_mark_eV": -7.4, "upper_mark_eV": -7.3}}, "states_at_the_fermi_level_per_eV_per_atom": 0.73, "mean_states_per_eV_per_atom_in_ranges_from_the_fermi_level": {"−1.5 to 0 eV": 1.1, "−0.3 to 0 eV": 1.01, "0 to 0.3 eV": 0.58, "0 to 1.5 eV": 0.85}, "shares_at_the_fermi_level_percent": {"Nb 4d": 78, "Ru 4d": 7, "the rest": 15}, "states_at_the_fermi_level_per_eV_per_atom_of_its_element": {"Nb 4d": 0.76, "Ru 4d": 0.4, "Zn 3d": 0.027}}, "structure": {"cell": {"a": 4.649, "c": 12.587}, "sites": [["Nb", "4e", 0, 0, 0.2528], ["Nb", "8g", 0, 0.5, 0.1238], ["Ru", "2a", 0, 0, 0], ["Zn", "2b", 0, 0, 0.5]], "relaxed_in": "r²SCAN", "starting_structure": "a calculated one from the Alexandria database"}, "ground_state": {"method": "r²SCAN", "program": "our DFT code", "energy_above_hull_meV_per_atom": 103, "magnetic_order": "none"}, "notes_on_the_results": {"notes": ["Within 1.5 eV of the Fermi level the density of states, per eV and atom and averaged over about 0.1 eV, is highest (1.30) at −1.35 eV. Within 1.5 eV of the Fermi level it is lowest (0.55) at +0.25 eV."]}, "run_times": {"this_property": ["Our DFT code, r²SCAN single point with density of states (8 atoms, 8×8×8 k-mesh, 15×15×15 k-mesh for the density of states): 24 s on 16 vCPUs (Intel Xeon)."]}}